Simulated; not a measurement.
{"formula": "Sr3CeFe2O9", "space_group": "P-3m1", "property": "band gap", "method": {"name": "HSE06, without phonons or spin–orbit coupling", "program": "dft"}, "notes": ["HSE06 exaggerates a metal's splitting of the spins, and can make a half-metal of one that really has no such gap, or no moments.", "The calculation keeps the crystal's symmetry, so it could miss a gap that needs orbitals or charges to order, or atoms to pair.", "The remaining notes are on the crystal's structure and ground state.", "r²SCAN+U can choose the wrong magnetic order, or give one to a crystal that really has none."], "caution": "Some of these results are doubtful; see the notes after them.", "structure": {"cell": {"a": 5.638, "c": 7.142}, "sites": [["Sr", "1a", 0, 0, 0], ["Sr", "2d", "1/3", "2/3", 0.2927], ["Ce", "1b", 0, 0, 0.5], ["Fe", "2d", "1/3", "2/3", 0.8421], ["O", "3e", 0.5, 0, 0], ["O", "6i", 0.1742, 0.8258, 0.6899]], "relaxed_in": "r²SCAN+U (U = 1 eV on Ce and 2.5 eV on Fe)", "starting_structure": "a calculated one from the Alexandria database"}, "values": {"band_gap_eV": 0.0, "gap_of_one_spin_eV": 2.88, "sizes_of_the_largest_moments_within_atomic_spheres_μB": {"Fe": 3.51}}, "ground_state": {"method": "r²SCAN+U", "program": "dft", "energy_above_hull_meV_per_atom": 83, "band_gap_eV": 0.0, "magnetic_order": "ferromagnetic"}, "notes_on_the_results": {"notes": ["The valence and conduction bands overlap, by at least 0.55 eV.", "It is a half-metal in HSE06: the minority spin has a gap of 2.88 eV, with the Fermi level about 1.1 eV above the gap's lower edge.", "In r²SCAN+U it is a half-metal too.", "The remaining notes are on the crystal's structure and ground state.", "The Fe ions lie on a symmetry axis and, by a rough count from the net moment, may have their d level partly filled, and no run started from a Jahn–Teller distortion that alternates from ion to ion. So r²SCAN+U could have missed a gap that needs such a distortion, or an order of the orbitals or charges.", "The crystal comes out as a metal with its U, which suits insulators: a U favours moments, and an order of charges or orbitals that would open a gap can be missed."], "on_the_method": {"known_error": "In our tests HSE06 and r²SCAN disagreed on which magnets are half-metals, as on Co₂MnSi and Co₂FeSi, and we have no test of one spin's gap against measurement."}}, "run_times": {"this_property": ["HSE06 single point with band energies, 2 runs (15 atoms, 100 k-points, bands at 5 k-points, spin-polarised): 2.3 to 4.0 min each on 16 vCPUs.", "PBEsol+U single point, 6 runs (15 atoms, 18 k-points, spin-polarised): 11 to 22 s each on 4 vCPUs (Intel Xeon), summing to 92 s.", "PBEsol+U search for the lowest filling of the orbitals (15 atoms, 18 k-points, spin-polarised, light settings): 68 s on 4 vCPUs (Intel Xeon).", "Together these used 1.9 vCPU-hours."]}}